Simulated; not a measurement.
{"formula": "BTe", "space_group": "R-3m", "property": "Seebeck coefficient against doping and temperature", "of": {"carriers": "electrons"}, "method": {"name": "Boltzmann equation at a constant relaxation time, on HSE06's bands with spin–orbit coupling, as our own script fitted them to its levels and r²SCAN's", "program": "The DFT code and BoltzTraP2 26.3.1", "known_error": "In our only tests with gaps over 1 eV in r²SCAN, on three oxides and TiCoSb, whose gaps reach 2.2 eV, it fell short of all 14 measured coefficients, typically by a third."}, "notes": ["Each mass is that of one parabolic band with as many electrons and the same conductivity or Seebeck coefficient.", "The values without an axis are for grains of all orientations side by side.", "While one sign of carrier conducts, the coefficient depends on how the relaxation time changes with energy, and not on its length. The second set of values has scattering in proportion to the density of states, which in doped crystals missed measurements by more, nearly always falling short, and sometimes had the wrong sign.", "Doping only moves the Fermi level in the static crystal's bands, which is crude at 10²¹ per cm³. Phonon drag and polarons are left out, and whether the crystal can be so doped or so heated isn't calculated.", "The remaining notes are on the crystal's structure and ground state.", "The gap in r²SCAN+rVV10 is typically 20 to 30% too narrow, by our tests.", "With spin–orbit coupling a gap in r²SCAN+rVV10 is usually too narrow, so it needn't be nearer the real one than the gap without."], "caution": "Some of these results are doubtful; see the notes after them.", "structure": {"cell": {"a": 3.572, "c": 22.511}, "sites": [["B", "6c", 0, 0, 0.0372], ["Te", "6c", 0, 0, 0.2507]], "relaxed_in": "r²SCAN+rVV10", "starting_structure": "a guess, made by putting other elements into a known structure and scaling its cell"}, "values": {"net_doping_per_cm3": [1e+18, 1e+19, 1e+20, 1e+21], "seebeck_coefficient_microvolt_per_K": {"300 K": [-534, -344, -198, -74], "600 K": [-686, -488, -298, -125], "900 K": [-744, -545, -349, -164]}, "seebeck_coefficient_with_scattering_by_density_of_states_microvolt_per_K": {"300 K": [-423, -229, -65, -65], "600 K": [-563, -366, -186, -89], "900 K": [-648, -451, -261, -114]}, "seebeck_coefficient_by_axis_microvolt_per_K": {"a": {"300 K": [-537, -346, -200, -74], "600 K": [-687, -489, -299, -124], "900 K": [-742, -544, -348, -161]}, "c": {"300 K": [-508, -317, -179, -75], "600 K": [-675, -478, -292, -134], "900 K": [-754, -556, -362, -188]}}, "conductivity_over_relaxation_time_1e18_per_ohm_m_s": {"300 K": [0.084, 0.83, 7.5, 62], "600 K": [0.068, 0.68, 6.6, 60], "900 K": [0.062, 0.62, 6.1, 58]}, "conductivity_over_relaxation_time_by_axis_1e18_per_ohm_m_s": {"a": {"300 K": [0.11, 1.1, 10, 86], "600 K": [0.093, 0.93, 9.1, 83], "900 K": [0.085, 0.85, 8.4, 79]}, "c": {"300 K": [0.025, 0.24, 1.9, 14], "600 K": [0.017, 0.17, 1.6, 14], "900 K": [0.015, 0.15, 1.5, 15]}}, "undoped_seebeck_coefficient_microvolt_per_K": {"900 K": -59}, "undoped_seebeck_coefficient_with_scattering_by_density_of_states_microvolt_per_K": {"900 K": 619}, "undoped_seebeck_coefficient_by_axis_microvolt_per_K": {"a": {"900 K": -158}, "c": {"900 K": 499}}, "undoped_conductivity_over_relaxation_time_1e18_per_ohm_m_s": {"900 K": 9.4e-05}, "undoped_conductivity_over_relaxation_time_by_axis_1e18_per_ohm_m_s": {"a": {"900 K": 0.00012}, "c": {"900 K": 4.2e-05}}, "undoped_carriers_of_each_sign_per_cm3": {"900 K": 760000000000000.0}, "fermi_level_above_the_conduction_band_bottom_eV": {"300 K": [-0.08, -0.02, 0.05, 0.17], "600 K": [-0.25, -0.13, -0.01, 0.16], "900 K": [-0.45, -0.27, -0.09, 0.13]}, "conductivity_mass_in_electron_masses": {"300 K": [0.34, 0.34, 0.38, 0.46], "600 K": [0.42, 0.42, 0.43, 0.47], "900 K": [0.46, 0.46, 0.46, 0.49]}, "seebeck_mass_in_electron_masses": {"300 K": [1.4, 1.4, 2.0, 2.6], "600 K": [2.2, 2.2, 2.3, 2.4], "900 K": [2.3, 2.3, 2.3, 2.3]}, "highest_power_factor_over_relaxation_time_1e10_W_per_m_K2_s": {"300 K": 45, "600 K": 98, "900 K": 150}, "doping_at_that_power_factor_per_cm3": {"300 K": 4e+20, "600 K": 7e+20, "900 K": 1e+21}, "seebeck_coefficient_at_that_power_factor_microvolt_per_K": {"300 K": -125, "600 K": -156, "900 K": -164}, "gap_of_these_bands_eV": 1.91}, "ground_state": {"method": "r²SCAN+rVV10", "program": "dft", "energy_above_hull_meV_per_atom": 130, "magnetic_order": "none"}, "notes_on_the_results": {"notes": ["The bands are r²SCAN's, corrected by a fit to HSE06's own levels at 58 k-points. Near the edges the fit misses a point that is left out of it by about 7 meV, on average.", "The bands have a gap of 1.91 eV, against a gap of 1.44 eV in r²SCAN with spin–orbit coupling.", "Within 0.3 eV of their bottom, the conduction bands have minima at the zone-boundary point k = (0.5, 0, 0.5) (3 valleys), at a point near k = (0, 0.35, 0.5) (6 valleys, 0.09 eV higher) and at the zone-boundary point k = (0.5, 0, 0.5) (3 valleys, 0.29 eV higher). Here k is in the reciprocal axes of the conventional cell. Valleys with a barrier of under 15 meV between them count as one. Where two bands cross, the interpolation can make the crossing look like a valley.", "The sums count the calculated bands' states within 1.2 eV of the band edges, with BoltzTraP2's limit on the Fermi function's argument (fd._FD_XMAX) set to 60. For the second set, our script finds the mean squared velocity at each energy in bins of 0.005 meV, on up to eight randomly shifted k-meshes.", "BoltzTraP2 interpolated the bands from 543 k-points that symmetry leaves distinct, and misses further points near the edges by about 1 meV. As a check, the sums were repeated with those further points in the interpolation, with other random shifts. That changes the given tables of Seebeck coefficients and conductivities by 2% or less, with a coefficient's size taken as at least 86 μV/K and at most 500.", "The undoped values hang on the gap, and the coefficient above all on the assumption that electrons and holes have the same relaxation time. At 900 K the two sets disagree even in its sign, so the bands alone don't settle it. At 900 K they hold only for a perfect crystal, since a real one's defects can outnumber so few carriers. At 300 and 600 K so few carriers cross the gap that they aren't given.", "The highest power factor is sought among the dopings of 10¹⁷ to 10²¹ per cm³ that give the coefficient the carriers' own sign, and leave the Fermi level within 0.5 eV of the gap. At 900 K it is still rising at one of those limits."]}, "run_times": {"this_property": ["r²SCAN single point, 2 runs (4 atoms): 6 s (121 k-points) and 7 s (512 k-points) on 4 vCPUs (AMD EPYC).", "r²SCAN single point with band energies, 2 runs (4 atoms, 121 k-points): 6 s (bands at 26 k-points) and 7 s (bands at 94 k-points) on 4 vCPUs (AMD EPYC).", "r²SCAN+SOC single point with band energies, 6 runs (4 atoms, 121 k-points): from 7 s (bands at 4 k-points) to 15 s (bands at 60 k-points) on 4 vCPUs (Intel Xeon), summing to 62 s.", "r²SCAN+SOC single point with band energies, 2 runs (4 atoms, 121 k-points): 6 s (bands at 195 k-points) and 14 s (bands at 254 k-points) on 16 vCPUs.", "Gaussian-process model of a hybrid's correction to the bands, 3 runs: 1 to 2 s each on 4 vCPUs (Intel Xeon), summing to 5 s.", "HSE06+SOC single point with band energies, 2 runs (4 atoms, 64 k-points, light settings): 21 s (bands at 28 k-points) and 33 s (bands at 20 k-points) on 16 vCPUs.", "BoltzTraP2, band interpolation and Boltzmann transport, 2 runs (4 atoms, 5 bands): 34 s (543 irreducible k-points) and 45 s (583 irreducible k-points) on 4 vCPUs (AMD EPYC).", "BoltzTraP2, band interpolation and search for valleys (4 atoms, 5 bands, 543 irreducible k-points): 34 s on 4 vCPUs (Intel Xeon).", "Together these used 33 vCPU-minutes."]}}